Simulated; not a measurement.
{"formula": "Sc2O3", "space_group": "Ia-3", "property": "the band gap in LAK, TASK, mTASK or HLE17, semilocal stand-ins for a hybrid", "method": {"name": "a meta-GGA made for gaps, starting from the crystal as relaxed in r²SCAN", "program": "VASP 6.6.1", "settings": {"functional": "mTASK"}, "run_in": "mTASK", "in_general": "Each meta-GGA is self-consistent on the ground state's structure and magnetic order, without spin–orbit coupling. In our tests against measured gaps, mean errors for s–p semiconductors and wide-gap insulators were: TASK +0.1 and −0.5 eV, mTASK +0.4 and +0.5, LAK −0.2 and −2.4, HLE17 −0.3 and −1.7, and r²SCAN −0.6 and −2.5. All were low for oxides with empty d shells, and TASK averaged −0.7 in oxides and fluorides. VASP gives the levels, and our own scripts find the band edges. Any check in GPAW calls Libxc through a wrapper of our own for LAK and HLE17, and makes some of its PAW files afresh."}, "values": {"band_gap_in_mTASK_in_eV": 5.51, "excess_of_the_least_direct_gap_over_the_band_gap_in_mTASK_in_eV": 0}, "structure": {"cell": {"a": 9.836}, "sites": [["Sc", "8a", 0, 0, 0], ["Sc", "24d", 0.2859, 0, 0.25], ["O", "48e", 0.0955, 0.1415, 0.6311]], "relaxed_in": "r²SCAN", "starting_structure": "a measured one from the Crystallography Open Database"}, "notes_on_the_results": {"notes": ["Band gap in mTASK, by VASP, on the structure that r²SCAN gave: 5.51 eV, direct, at Γ.", "Band gap in r²SCAN itself, by our DFT code in the ground state: 4.44 eV, direct, at Γ."]}, "run_times": {"this_calculation": ["VASP, mTASK ground state and band-edge search (40 atoms, 3×3×3 k-mesh): 23 min on 16 vCPUs (AMD EPYC)."]}}